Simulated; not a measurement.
{"material": "amorphous SiO₂/largely crystalline HfO₂ with an oxide layer of 50% Ta and 50% W, at 3.6×10¹⁴ cations/cm²", "family": "thinner and thicker dipole layers between amorphous silica and largely crystalline hafnia", "design": {"dopant": "W", "codopant": "Ta", "share": 50, "cations": 4}, "added_cations_1e14_per_cm2": {"Ta": 1.81, "W": 1.81}, "method": "Learned potentials made this structure. NEP89 quenched the two films, and PET-MAD relaxed them, and then, with every mass set to 25 u, melted the middle of the stack at 5000 K, held it at 3200 K for 4.5 ps, cooled it to 1400 K in 9 ps and then to 100 K, and relaxed it. r²SCAN at 500 eV (PAW, Γ point, dipole correction) then relaxed it for up to 12 steps, towards 0.12 eV/Å. Atoms tagged 0 stayed where the potentials put them, and those tagged 2 moved as one body. The undoped stacks' and crystalline oxides' values were calculated beforehand in the DFT code, with the same PAW files. A threshold shift is the vacuum step of a blank, which is the same stack with a layer of HfO₂, less this stack's. The blank's layer has as many cations as this one. What HSE06 adds to the blank is taken from a blank with eight. No cell was tested for whether bonds still join the silica to the hafnia.", "check_against_measurements": "At this dose the method failed its check. With La, Al and Y, mean shifts from the blank were 0.165 V off, where predicting no shift gives 0.166, though the three came out in the measured order. From the stack with no layer, which wasn't the check's zero, they were 0.05 V off. The measured values were interpolated or scaled from other doses, and the other elements and quantities are unchecked at this one. Measured with Ta alone, in other stacks: about +0.1 V from a cap of unknown dose (Sato et al., VLSI Symposium 2008). No measured shift was compared for W.", "limits": "There is no silicon channel, gate metal or fixed charge, and the layer was put at the interface by hand. The potentials have no explicit long-range electrostatics. PET-MAD's energies favour large dipoles more than r²SCAN's do, so it probably exaggerates differences between layers. The slab's free faces can set its gap. The melt's height is fixed by an assumed volume for each oxide, which the added thickness mostly repeats.", "note": "This is one small glass. Its step scatters from glass to glass by 0.6 to 1.2 V, depending on the layer, so only the mean of many is a prediction. A state's shares are as the DFT code divides it among the atoms, and another division would give other shares.", "zero_of_the_shifts": "The blank only adds HfO₂ to HfO₂, which should shift nothing, yet its vacuum step lies 0.21 ± 0.05 V from that of the stack with no layer, for an unknown cause. So the zero of these shifts is unsure by about that much, and those from the blank were mostly more negative than the measured ones. This layer's mean shift is negative from the blank and positive from the stack with no layer, so the calculation doesn't show which way it moves a threshold.", "threshold_shift_of_all_cells_V": {"mean": -0.165, "standard_error": 0.078, "cells": 126, "mean_from_the_stack_with_no_layer": 0.047}, "r2SCAN": {"vacuum_step_hafnia_less_silica_eV": -1.232, "slab_gap_eV": 2.846, "highest_filled_state_shares": {"O": 0.95, "Si": 0.0, "Hf": 0.05, "Ta": 0.0, "W": 0.0}, "lowest_empty_state_shares": {"O": 0.38, "Si": 0.02, "Hf": 0.03, "Ta": 0.0, "W": 0.56}, "threshold_shift_V": -0.555, "largest_force_left_eV_per_angstrom": 0.11, "dopants": {"Ta": {"effective_coordination_number": 4.61, "oxygen_bond_angstrom": 1.904, "share_of_its_oxygens_on_Si": 0.22, "share_of_its_oxygens_on_Hf": 0.67}, "W": {"effective_coordination_number": 4.45, "oxygen_bond_angstrom": 1.841, "share_of_its_oxygens_on_Si": 0.44, "share_of_its_oxygens_on_Hf": 0.44}}, "Si_O_Si_bridges": 42, "oxygens_on_one_Si": 12, "O_O_bonds": 0}, "structure_from_the_learned_potentials": {"cell_angstrom": [10.5, 10.5, 29.0], "elements": "O O O O O Si Si O Si Si Si Si O O O O O O Si O O O Si O Si Si O Si Si O O O O O O Si O O O O Si O O O O Si Si Si O O O Si Si Si O O O O O O O Si O O O Si O O Si Si O O Hf O O O Hf Hf O O O O Hf O O Hf O O Hf O Hf O O O Hf O O O O O Hf Hf O O O O O O O Hf O O O O O O O Hf Hf Hf Hf O O O O O Hf O O Hf Hf O O Hf Hf O O Hf Hf O Hf Hf O O O O O O Ta O O O O Ta W O W O O", "tags": "000111011101001011000011101100111010001100010100101011000010011110001111122112112121112111222211122221122222211211121122211122222212112112111221111111111111111", "positions_angstrom": [[0.65, 7.372, 8.942], [7.923, 1.244, 9.17], [8.606, 9.774, 6.157], [10.391, 4.251, 12.582], [2.837, 9.617, 10.511], [8.316, 6.281, 10.107], [7.054, 9.508, 6.6], [7.252, 5.781, 11.218], [8.13, 2.795, 9.52], [6.203, 4.543, 11.23], [3.577, 5.791, 7.532], [3.593, 8.718, 11.59], [9.646, 9.429, 8.465], [1.666, 3.479, 5.605], [8.938, 7.725, 10.436], [0.365, 2.667, 7.703], [1.428, 3.464, 10.664], [3.984, 7.36, 10.788], [6.63, 6.561, 7.335], [2.725, 1.775, 7.227], [2.504, 6.864, 6.933], [7.392, 6.573, 8.78], [2.253, 2.437, 11.673], [1.372, 1.073, 11.742], [6.325, 2.731, 13.566], [6.426, 0.661, 8.908], [5.616, 0.486, 10.238], [10.377, 4.015, 10.958], [10.016, 9.482, 6.897], [9.395, 3.806, 5.833], [9.424, 2.793, 10.487], [9.643, 5.273, 10.169], [4.68, 9.757, 12.206], [0.58, 0.2, 6.714], [5.924, 1.431, 12.713], [1.262, 1.297, 7.717], [8.175, 3.65, 8.146], [7.003, 2.709, 5.906], [6.842, 3.346, 10.348], [4.753, 4.891, 10.629], [0.353, 3.848, 6.557], [1.536, 0.612, 9.145], [5.041, 6.431, 7.624], [2.443, 3.285, 13.056], [3.737, 4.37, 6.786], [2.272, 8.23, 14.368], [5.783, 1.675, 6.216], [3.136, 2.977, 6.221], [7.904, 2.662, 13.839], [4.432, 2.27, 5.488], [3.737, 1.856, 11.334], [7.929, 3.869, 6.559], [3.447, 5.829, 10.522], [1.468, 10.447, 10.587], [6.676, 9.743, 8.173], [6.801, 7.912, 6.43], [5.627, 1.62, 7.85], [6.175, 0.134, 5.774], [3.563, 7.949, 15.38], [0.434, 5.36, 7.173], [0.163, 8.031, 6.48], [10.136, 8.455, 9.653], [0.286, 9.385, 10.792], [5.983, 4.088, 12.75], [2.618, 8.418, 12.824], [0.928, 6.899, 7.386], [2.892, 5.455, 8.964], [7.207, 5.324, 6.448], [4.936, 0.773, 11.646], [8.006, 5.761, 16.008], [2.484, 5.616, 11.882], [8.822, 5.917, 17.431], [8.675, 2.027, 18.27], [1.435, 0.049, 21.499], [10.179, 8.154, 23.509], [3.561, 3.986, 19.817], [9.735, 3.16, 14.227], [3.182, 1.465, 21.982], [2.008, 7.867, 17.318], [2.748, 9.192, 19.244], [6.684, 0.096, 23.454], [1.62, 0.401, 17.358], [10.18, 6.714, 21.985], [9.555, 9.415, 15.264], [0.186, 1.46, 14.208], [8.328, 5.457, 19.357], [4.931, 7.828, 21.695], [1.51, 5.672, 17.721], [1.238, 0.115, 19.405], [2.884, 1.388, 19.758], [4.932, 9.302, 23.084], [8.443, 5.3, 21.499], [3.182, 0.096, 23.455], [8.428, 7.826, 21.697], [4.981, 5.323, 19.299], [1.544, 3.108, 17.706], [1.743, 9.604, 15.096], [6.678, 8.155, 23.512], [4.931, 2.58, 21.692], [6.683, 5.345, 23.454], [4.932, 4.051, 23.082], [0.138, 0.491, 15.879], [6.576, 5.052, 16.06], [10.184, 5.345, 23.459], [3.182, 5.347, 23.457], [3.182, 8.156, 23.51], [8.443, 0.048, 21.499], [1.434, 5.299, 21.5], [10.184, 0.094, 23.457], [3.025, 9.496, 16.9], [4.54, 2.044, 17.441], [8.432, 2.577, 21.697], [4.778, 9.614, 17.693], [10.092, 6.472, 19.832], [9.473, 3.845, 18.748], [1.431, 7.827, 21.698], [1.043, 4.28, 15.029], [1.361, 7.348, 19.203], [3.18, 6.716, 21.984], [6.679, 6.716, 21.985], [1.432, 9.301, 23.084], [3.497, 5.286, 14.713], [7.298, 2.358, 16.865], [4.721, 6.934, 17.923], [4.936, 0.053, 21.499], [10.184, 2.904, 23.506], [8.432, 9.3, 23.084], [6.68, 2.906, 23.508], [1.435, 2.577, 21.695], [1.434, 4.05, 23.084], [8.333, 9.815, 19.486], [3.184, 2.905, 23.509], [6.576, 9.121, 19.924], [3.256, 6.273, 16.682], [6.681, 1.467, 21.983], [9.908, 2.491, 16.397], [10.111, 1.242, 19.785], [8.435, 4.051, 23.084], [4.807, 8.556, 19.33], [8.008, 8.435, 17.924], [0.071, 4.39, 17.073], [10.183, 1.464, 21.982], [4.933, 5.301, 21.498], [3.275, 6.798, 19.903], [4.144, 4.519, 17.396], [7.408, 1.135, 19.473], [5.429, 2.821, 14.914], [9.115, 0.172, 17.473], [5.798, 3.346, 16.689], [6.622, 6.494, 19.889], [0.039, 8.999, 19.387], [6.582, 4.222, 18.689], [1.436, 6.8, 14.303], [3.154, 2.785, 18.504], [2.082, 5.03, 13.702], [7.78, 7.265, 15.405], [8.065, 8.935, 16.195], [6.758, 9.916, 15.727], [9.162, 4.858, 15.319]]}, "structure_after_r2SCAN": {"cell_angstrom": [10.5, 10.5, 29.0], "elements": "O O O O O Si Si O Si Si Si Si O O O O O O Si O O O Si O Si Si O Si Si O O O O O O Si O O O O Si O O O O Si Si Si O O O Si Si Si O O O O O O O Si O O O Si O O Si Si O O Hf O O O Hf Hf O O O O Hf O O Hf O O Hf O Hf O O O Hf O O O O O Hf Hf O O O O O O O Hf O O O O O O O Hf Hf Hf Hf O O O O O Hf O O Hf Hf O O Hf Hf O O Hf Hf O Hf Hf O O O O O O Ta O O O O Ta W O W O O", "tags": "000111011101001011000011101100111010001100010100101011000010011110001111122112112121112111222211122221122222211211121122211122222212112112111221111111111111111", "positions_angstrom": [[0.65, 7.372, 8.942], [7.923, 1.244, 9.17], [8.606, 9.774, 6.157], [10.423, 4.218, 12.551], [2.794, 9.504, 10.436], [8.306, 6.263, 10.106], [7.054, 9.508, 6.6], [7.249, 5.748, 11.215], [8.12, 2.793, 9.519], [6.187, 4.519, 11.222], [3.577, 5.791, 7.532], [3.571, 8.655, 11.543], [9.646, 9.429, 8.465], [1.666, 3.479, 5.605], [8.929, 7.702, 10.436], [0.365, 2.667, 7.703], [1.405, 3.399, 10.589], [4.022, 7.302, 10.778], [6.63, 6.561, 7.335], [2.725, 1.775, 7.227], [2.504, 6.864, 6.933], [7.392, 6.573, 8.78], [2.247, 2.374, 11.582], [1.404, 1.0, 11.718], [6.226, 2.696, 13.535], [6.426, 0.661, 8.908], [5.622, 0.421, 10.223], [10.384, 3.996, 10.92], [10.016, 9.482, 6.897], [9.395, 3.806, 5.833], [9.405, 2.784, 10.497], [9.639, 5.257, 10.155], [4.597, 9.738, 12.17], [0.58, 0.2, 6.714], [5.846, 1.406, 12.666], [1.262, 1.297, 7.717], [8.175, 3.65, 8.146], [7.003, 2.709, 5.906], [6.83, 3.321, 10.346], [4.755, 4.85, 10.583], [0.353, 3.848, 6.557], [1.536, 0.612, 9.145], [5.041, 6.431, 7.624], [2.406, 3.174, 12.99], [3.737, 4.37, 6.786], [2.172, 8.059, 14.271], [5.783, 1.675, 6.216], [3.136, 2.977, 6.221], [7.807, 2.603, 13.784], [4.432, 2.27, 5.488], [3.723, 1.825, 11.197], [7.929, 3.869, 6.559], [3.448, 5.786, 10.516], [1.464, 10.388, 10.557], [6.676, 9.743, 8.173], [6.801, 7.912, 6.43], [5.627, 1.62, 7.85], [6.175, 0.134, 5.774], [3.395, 7.741, 15.347], [0.434, 5.36, 7.173], [0.163, 8.031, 6.48], [10.118, 8.44, 9.65], [0.262, 9.362, 10.792], [5.929, 4.073, 12.737], [2.599, 8.3, 12.763], [0.928, 6.899, 7.386], [2.892, 5.455, 8.964], [7.207, 5.324, 6.448], [4.888, 0.737, 11.593], [7.838, 5.586, 15.953], [2.45, 5.534, 11.823], [8.572, 5.709, 17.423], [8.522, 1.619, 18.03], [1.114, -0.348, 21.403], [9.859, 7.757, 23.413], [3.32, 3.588, 19.706], [9.654, 3.009, 14.148], [2.862, 1.068, 21.886], [1.728, 7.601, 17.192], [2.458, 8.831, 19.16], [6.363, -0.302, 23.358], [1.413, 0.136, 17.275], [9.86, 6.317, 21.889], [9.408, 9.233, 14.94], [0.058, 1.296, 13.999], [8.025, 5.09, 19.266], [4.61, 7.431, 21.599], [1.235, 5.416, 17.659], [0.961, -0.241, 19.295], [2.602, 1.022, 19.668], [4.611, 8.904, 22.988], [8.122, 4.903, 21.403], [2.861, -0.301, 23.359], [8.108, 7.429, 21.601], [4.631, 5.034, 19.212], [1.278, 2.839, 17.66], [1.636, 9.43, 14.989], [6.357, 7.757, 23.416], [4.61, 2.183, 21.596], [6.362, 4.948, 23.358], [4.611, 3.654, 22.986], [0.04, 0.232, 15.613], [6.405, 4.88, 16.006], [9.864, 4.948, 23.363], [2.861, 4.949, 23.361], [2.862, 7.759, 23.414], [8.122, -0.349, 21.403], [1.113, 4.901, 21.404], [9.863, -0.303, 23.361], [2.824, 9.224, 16.874], [4.327, 1.81, 17.311], [8.111, 2.18, 21.601], [4.548, 9.42, 17.74], [9.794, 6.104, 19.754], [9.144, 3.487, 18.603], [1.11, 7.43, 21.602], [0.93, 4.135, 14.981], [1.065, 7.006, 19.09], [2.859, 6.319, 21.888], [6.358, 6.318, 21.889], [1.111, 8.904, 22.988], [3.347, 5.153, 14.629], [7.104, 2.141, 16.748], [4.422, 6.709, 17.864], [4.616, -0.344, 21.403], [9.863, 2.507, 23.41], [8.111, 8.903, 22.988], [6.359, 2.508, 23.412], [1.114, 2.18, 21.599], [1.113, 3.653, 22.988], [8.066, 9.423, 19.38], [2.863, 2.508, 23.412], [6.351, 8.729, 19.95], [3.004, 6.031, 16.596], [6.36, 1.07, 21.887], [9.767, 2.239, 16.217], [9.817, 0.857, 19.66], [8.114, 3.653, 22.988], [4.578, 8.282, 19.301], [7.642, 8.293, 17.706], [-0.174, 4.131, 17.028], [9.862, 1.067, 21.886], [4.612, 4.904, 21.402], [2.948, 6.398, 19.812], [3.855, 4.28, 17.304], [7.204, 0.695, 19.153], [5.28, 2.726, 14.843], [9.002, -0.17, 17.133], [5.606, 3.163, 16.66], [6.31, 6.134, 19.801], [-0.266, 8.651, 19.242], [6.25, 3.931, 18.558], [1.29, 6.669, 14.155], [2.895, 2.409, 18.396], [1.93, 4.894, 13.615], [7.736, 7.07, 15.294], [7.942, 8.814, 15.987], [6.607, 9.696, 15.424], [9.017, 4.658, 15.314]]}, "run_times": ["melt and quench of 2 cells with the learned potential PET-MAD, 64 runs (159 atoms): 2,509 to 5,052 s each on 4 vCPUs (AMD EPYC, Intel Xeon).", "r²SCAN relaxation, 128 runs (159 atoms): 104 to 680 s each on 16 vCPUs (AMD EPYC, Intel Xeon).", "HSE06 single point, 4 runs (159 atoms): 399 to 726 s each on 16 vCPUs (AMD EPYC)."]}